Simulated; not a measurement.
{"material": "Si₀.₅₉₃₇₅Ge₀.₂₈₁₂₅Sn₀.₁₂₅/Si₀.₂₁₈₇₅Ge₀.₆₈₇₅Sn₀.₀₉₃₇₅ on Si₀.₁₅₆₂₅Ge₀.₈₄₃₇₅(001)", "family": "junctions of silicon, germanium and tin", "design": {"substrate": "Si0.15625Ge0.84375", "face": "001", "first": "Si0.59375Ge0.28125Sn0.125", "second": "Si0.21875Ge0.6875Sn0.09375"}, "junction": "Si₀.₅₉₃₇₅Ge₀.₂₈₁₂₅Sn₀.₁₂₅/Si₀.₂₁₈₇₅Ge₀.₆₈₇₅Sn₀.₀₉₃₇₅ on Si₀.₁₅₆₂₅Ge₀.₈₄₃₇₅(001)", "substrate": "Si0.15625Ge0.84375", "face": "001", "method": "VASP. Each layer is strained to the substrate's lattice and relaxed in r²SCAN+rVV10. Its band edges are HSE06's, plus the shift that spin–orbit coupling gives the valence edge in r²SCAN. A superlattice of the two, relaxed in r²SCAN, lines them up. An alloy's conduction edge is the centre of its lowest unfolded valley. Its valence edge comes from the centre of its cell's three top levels, split again by the standard three-band formula, with its parents' calculated splitting under this strain and the cell's own strength of spin–orbit coupling.", "check_against_measurements": {"summary": "Against 19 measured junctions on (001), the barrier for holes missed by 0.10 eV on average, which passed narrowly. Most were measured by only one laboratory each, 17 have pure silicon as one side, and only three differ in tin, by up to 10%. The four barriers for electrons all join silicon to alloys with at most 35% germanium, so those in germanium-rich or tin alloys are unchecked, as are junctions of germanium with its tin alloys, the (110) face and the gaps.", "properties": {"barrier for holes": {"bar": "met", "least_change_taken_as_resolved": "0.2 eV"}, "barrier for electrons": {"bar": "missed, with only four measured junctions against the six needed, though those were 0.05 eV off on average", "least_change_taken_as_resolved": "0.2 eV"}}}, "limits": "The atoms are at rest and the interfaces abrupt. Each layer is taken as coherent and uniform, whether or not it could be grown so. This method's gaps are mostly too small, by up to about 0.3 eV in cubic III–V compounds, 0.5 in cubic II–VI ones and 0.9 in ZnO, so it can close a narrow gap that is really open. Against the centre of the top levels in cells of 256 atoms, in r²SCAN without spin–orbit coupling, an alloy's valence edge was mostly within 0.04 eV, but up to 0.12 too low in alloys of very unlike anions, whose highest, partly localised level lay up to 0.18 above it. The small cell also mixes the valleys, so the conduction edge can lie 0.3 eV above the cell's lowest level, and is then uncertain by about 0.1.", "definition": "A barrier is the step in energy that a carrier meets in passing from the first layer into the second, as the mean of the superlattice's two interfaces. For electrons it is the second layer's conduction edge less the first's, and for holes the first layer's valence edge less the second's.", "barriers_eV": {"HSE06": {"electrons": 0.209, "holes": -0.303}, "HSE06 with spin–orbit coupling": {"electrons": 0.209, "holes": -0.326}}, "alignment_as_calculated": "of type II, with electrons in the first layer and holes in the second, whose edges lie 0.49 eV apart", "first_layer": {"material": "Si0.59375Ge0.28125Sn0.125", "cell": "one special quasirandom structure of 32 atoms", "unstrained_a_by_Vegards_law_A": 5.631, "mean_strain_in_plane_percent": -0.27, "strain_along_growth_axis_percent": -0.02, "mean_tensile_stress_in_plane_GPa": -0.2, "mean_bond_lengths_A": {"Ge–Ge": 2.469, "Ge–Sn": 2.578, "Si–Ge": 2.408, "Si–Si": 2.373, "Si–Sn": 2.541, "Sn–Sn": 2.706}, "band_gap_eV": {"HSE06": 0.89, "HSE06 with spin–orbit coupling": 0.811}, "HSE06_valleys_above_conduction_edge_eV": {"Δ": [0.07, 0.07, 0.0], "X": [0.12, 0.14, 0.04], "L": [0.47, 0.43, 0.46, 0.47], "Γ": [1.36]}, "splitting_of_top_two_valence_bands_from_its_parents_under_this_strain_eV": 0.024, "small_cells_own_highest_level_above_the_valence_edge_eV": 0.048, "structure_before_relaxing": {"cell_A": [[7.942, 0.0, 0.0], [0.0, 7.942, 0.0], [0.0, 0.0, 11.29]], "symbols": ["Si", "Si", "Si", "Sn", "Si", "Ge", "Sn", "Sn", "Ge", "Si", "Si", "Si", "Si", "Si", "Si", "Ge", "Si", "Si", "Ge", "Si", "Si", "Ge", "Si", "Ge", "Sn", "Si", "Si", "Si", "Ge", "Ge", "Ge", "Si"], "positions_A": [[0.0, 0.0, 0.706], [1.986, 0.0, 2.117], [1.986, 1.986, 3.528], [0.0, 1.986, 4.939], [0.0, 0.0, 6.351], [1.986, 0.0, 7.762], [1.986, 1.986, 9.173], [0.0, 1.986, 10.585], [0.0, 3.971, 0.706], [1.986, 3.971, 2.117], [1.986, 5.957, 3.528], [0.0, 5.957, 4.939], [0.0, 3.971, 6.351], [1.986, 3.971, 7.762], [1.986, 5.957, 9.173], [0.0, 5.957, 10.585], [3.971, 0.0, 0.706], [5.957, 0.0, 2.117], [5.957, 1.986, 3.528], [3.971, 1.986, 4.939], [3.971, 0.0, 6.351], [5.957, 0.0, 7.762], [5.957, 1.986, 9.173], [3.971, 1.986, 10.585], [3.971, 3.971, 0.706], [5.957, 3.971, 2.117], [5.957, 5.957, 3.528], [3.971, 5.957, 4.939], [3.971, 3.971, 6.351], [5.957, 3.971, 7.762], [5.957, 5.957, 9.173], [3.971, 5.957, 10.585]]}, "structure_after_relaxing": {"cell_A": [[7.942, 0.0, 0.0], [0.0, 7.942, 0.0], [0.0, 0.0, 11.26]], "symbols": ["Si", "Si", "Si", "Sn", "Si", "Ge", "Sn", "Sn", "Ge", "Si", "Si", "Si", "Si", "Si", "Si", "Ge", "Si", "Si", "Ge", "Si", "Si", "Ge", "Si", "Ge", "Sn", "Si", "Si", "Si", "Ge", "Ge", "Ge", "Si"], "positions_A": [[0.001, -0.107, 0.86], [2.022, -0.041, 2.126], [2.082, 1.957, 3.446], [0.033, 1.98, 4.961], [-0.017, -0.137, 6.349], [2.001, -0.152, 7.601], [2.043, 1.99, 9.017], [-0.1, 1.967, 10.67], [-0.002, 4.083, 0.877], [1.947, 3.999, 2.252], [1.989, 5.977, 3.572], [-0.018, 5.974, 4.914], [0.007, 4.121, 6.38], [1.991, 4.137, 7.662], [2.012, 5.97, 9.14], [0.035, 5.989, 10.586], [3.983, -0.074, 0.723], [5.931, -0.091, 2.123], [5.864, 1.958, 3.453], [3.938, 1.962, 4.895], [3.976, -0.031, 6.226], [5.932, -0.016, 7.673], [5.899, 1.955, 9.049], [4.08, 1.857, 10.562], [3.981, 4.023, 0.716], [6.003, 4.043, 2.246], [5.955, 5.973, 3.575], [3.986, 5.986, 4.87], [3.95, 4.012, 6.248], [5.938, 3.987, 7.735], [5.928, 5.986, 9.174], [3.935, 6.069, 10.485]]}}, "second_layer": {"material": "Si0.21875Ge0.6875Sn0.09375", "cell": "one special quasirandom structure of 32 atoms", "unstrained_a_by_Vegards_law_A": 5.685, "mean_strain_in_plane_percent": -1.21, "strain_along_growth_axis_percent": 0.85, "mean_tensile_stress_in_plane_GPa": -1.7, "mean_bond_lengths_A": {"Ge–Ge": 2.443, "Ge–Sn": 2.563, "Si–Ge": 2.407, "Si–Si": 2.382, "Si–Sn": 2.529, "Sn–Sn": 2.689}, "band_gap_eV": {"HSE06": 0.795, "HSE06 with spin–orbit coupling": 0.694}, "HSE06_valleys_above_conduction_edge_eV": {"Δ": [0.0, 0.0, 0.13], "L": [0.04, 0.06, 0.08, 0.06], "X": [0.08, 0.1, 0.2], "Γ": [0.47]}, "splitting_of_top_two_valence_bands_from_its_parents_under_this_strain_eV": 0.094, "small_cells_own_highest_level_above_the_valence_edge_eV": 0.037, "structure_before_relaxing": {"cell_A": [[7.942, 0.0, 0.0], [0.0, 7.942, 0.0], [0.0, 0.0, 11.501]], "symbols": ["Ge", "Ge", "Si", "Sn", "Ge", "Si", "Ge", "Si", "Ge", "Ge", "Ge", "Ge", "Sn", "Ge", "Si", "Si", "Ge", "Ge", "Ge", "Ge", "Si", "Sn", "Ge", "Si", "Ge", "Ge", "Ge", "Ge", "Ge", "Ge", "Ge", "Ge"], "positions_A": [[0.0, 0.0, 0.719], [1.986, 0.0, 2.156], [1.986, 1.986, 3.594], [0.0, 1.986, 5.032], [0.0, 0.0, 6.469], [1.986, 0.0, 7.907], [1.986, 1.986, 9.345], [0.0, 1.986, 10.782], [0.0, 3.971, 0.719], [1.986, 3.971, 2.156], [1.986, 5.957, 3.594], [0.0, 5.957, 5.032], [0.0, 3.971, 6.469], [1.986, 3.971, 7.907], [1.986, 5.957, 9.345], [0.0, 5.957, 10.782], [3.971, 0.0, 0.719], [5.957, 0.0, 2.156], [5.957, 1.986, 3.594], [3.971, 1.986, 5.032], [3.971, 0.0, 6.469], [5.957, 0.0, 7.907], [5.957, 1.986, 9.345], [3.971, 1.986, 10.782], [3.971, 3.971, 0.719], [5.957, 3.971, 2.156], [5.957, 5.957, 3.594], [3.971, 5.957, 5.032], [3.971, 3.971, 6.469], [5.957, 3.971, 7.907], [5.957, 5.957, 9.345], [3.971, 5.957, 10.782]]}, "structure_after_relaxing": {"cell_A": [[7.942, 0.0, 0.0], [0.0, 7.942, 0.0], [0.0, 0.0, 11.467]], "symbols": ["Ge", "Ge", "Si", "Sn", "Ge", "Si", "Ge", "Si", "Ge", "Ge", "Ge", "Ge", "Sn", "Ge", "Si", "Si", "Ge", "Ge", "Ge", "Ge", "Si", "Sn", "Ge", "Si", "Ge", "Ge", "Ge", "Ge", "Ge", "Ge", "Ge", "Ge"], "positions_A": [[0.013, 0.002, 0.673], [2.018, 0.018, 2.108], [2.087, 1.987, 3.459], [0.037, 1.915, 4.902], [0.136, -0.086, 6.474], [2.031, -0.041, 7.913], [2.006, 1.936, 9.358], [0.022, 1.993, 10.765], [0.034, 3.972, 0.687], [2.008, 3.958, 2.132], [2.009, 5.96, 3.532], [0.02, 6.02, 4.924], [-0.005, 4.044, 6.545], [2.076, 4.002, 8.03], [1.998, 5.997, 9.351], [0.052, 5.951, 10.749], [3.964, 0.013, 0.67], [5.929, -0.013, 2.079], [5.842, 1.967, 3.488], [3.91, 1.972, 5.003], [3.85, 0.001, 6.404], [5.928, -0.006, 7.884], [5.942, 2.04, 9.462], [3.954, 1.981, 10.787], [3.946, 3.963, 0.682], [5.94, 3.989, 2.104], [5.933, 5.984, 3.561], [3.947, 5.973, 5.028], [3.952, 3.972, 6.477], [5.849, 3.974, 8.013], [5.957, 5.9, 9.457], [3.923, 5.966, 10.769]]}}, "superlattice_before_relaxing": {"cell_A": [[7.942, 0.0, 0.0], [0.0, 7.942, 0.0], [0.0, 0.0, 34.09]], "symbols": ["Si", "Si", "Si", "Sn", "Si", "Ge", "Sn", "Sn", "Ge", "Si", "Si", "Si", "Si", "Si", "Si", "Ge", "Si", "Si", "Ge", "Si", "Si", "Ge", "Si", "Ge", "Sn", "Si", "Si", "Si", "Ge", "Ge", "Ge", "Si", "Si", "Si", "Si", "Sn", "Ge", "Si", "Si", "Si", "Si", "Si", "Ge", "Si", "Sn", "Si", "Si", "Si", "Ge", "Ge", "Si", "Sn", "Ge", "Si", "Ge", "Si", "Ge", "Ge", "Ge", "Ge", "Sn", "Ge", "Si", "Si", "Ge", "Ge", "Ge", "Ge", "Si", "Sn", "Ge", "Si", "Ge", "Ge", "Ge", "Ge", "Ge", "Ge", "Ge", "Ge", "Ge", "Ge", "Si", "Sn", "Ge", "Ge", "Ge", "Ge", "Ge", "Ge", "Ge", "Ge", "Ge", "Ge", "Ge", "Ge"], "positions_A": [[0.001, 7.835, 0.86], [2.022, 7.902, 2.126], [2.082, 1.957, 3.446], [0.033, 1.98, 4.961], [7.925, 7.805, 6.349], [2.001, 7.79, 7.601], [2.043, 1.99, 9.017], [7.842, 1.967, 10.67], [7.941, 4.083, 0.877], [1.947, 3.999, 2.252], [1.989, 5.977, 3.572], [7.924, 5.974, 4.914], [0.007, 4.121, 6.38], [1.991, 4.137, 7.662], [2.012, 5.97, 9.14], [0.035, 5.989, 10.586], [3.983, 7.869, 0.723], [5.931, 7.852, 2.123], [5.864, 1.958, 3.453], [3.938, 1.962, 4.895], [3.976, 7.911, 6.226], [5.932, 7.926, 7.673], [5.899, 1.955, 9.049], [4.08, 1.857, 10.562], [3.981, 4.023, 0.716], [6.003, 4.043, 2.246], [5.955, 5.973, 3.575], [3.986, 5.986, 4.87], [3.95, 4.012, 6.248], [5.938, 3.987, 7.735], [5.928, 5.986, 9.174], [3.935, 6.069, 10.485], [0.001, 7.835, 12.12], [2.022, 7.902, 13.386], [2.082, 1.957, 14.707], [0.033, 1.98, 16.221], [7.941, 4.083, 12.137], [1.947, 3.999, 13.512], [1.989, 5.977, 14.832], [7.924, 5.974, 16.174], [3.983, 7.869, 11.983], [5.931, 7.852, 13.383], [5.864, 1.958, 14.713], [3.938, 1.962, 16.155], [3.981, 4.023, 11.976], [6.003, 4.043, 13.506], [5.955, 5.973, 14.835], [3.986, 5.986, 16.13], [0.013, 0.002, 17.563], [2.018, 0.018, 18.998], [2.087, 1.987, 20.35], [0.037, 1.915, 21.792], [0.136, 7.857, 23.364], [2.031, 7.901, 24.804], [2.006, 1.936, 26.248], [0.022, 1.993, 27.655], [0.034, 3.972, 17.578], [2.008, 3.958, 19.022], [2.009, 5.96, 20.422], [0.02, 6.02, 21.814], [7.937, 4.044, 23.435], [2.076, 4.002, 24.92], [1.998, 5.997, 26.241], [0.052, 5.951, 27.639], [3.964, 0.013, 17.56], [5.929, 7.93, 18.969], [5.842, 1.967, 20.378], [3.91, 1.972, 21.893], [3.85, 0.001, 23.294], [5.928, 7.936, 24.774], [5.942, 2.04, 26.352], [3.954, 1.981, 27.677], [3.946, 3.963, 17.572], [5.94, 3.989, 18.995], [5.933, 5.984, 20.451], [3.947, 5.973, 21.918], [3.952, 3.972, 23.367], [5.849, 3.974, 24.903], [5.957, 5.9, 26.348], [3.923, 5.966, 27.659], [0.013, 0.002, 29.03], [2.018, 0.018, 30.465], [2.087, 1.987, 31.816], [0.037, 1.915, 33.259], [0.034, 3.972, 29.044], [2.008, 3.958, 30.489], [2.009, 5.96, 31.889], [0.02, 6.02, 33.281], [3.964, 0.013, 29.027], [5.929, 7.93, 30.436], [5.842, 1.967, 31.845], [3.91, 1.972, 33.36], [3.946, 3.963, 29.039], [5.94, 3.989, 30.461], [5.933, 5.984, 31.918], [3.947, 5.973, 33.385]]}, "superlattice_after_relaxing": {"cell_A": [[7.942, 0.0, 0.0], [0.0, 7.942, 0.0], [0.0, 0.0, 34.09]], "symbols": ["Si", "Si", "Si", "Sn", "Si", "Ge", "Sn", "Sn", "Ge", "Si", "Si", "Si", "Si", "Si", "Si", "Ge", "Si", "Si", "Ge", "Si", "Si", "Ge", "Si", "Ge", "Sn", "Si", "Si", "Si", "Ge", "Ge", "Ge", "Si", "Si", "Si", "Si", "Sn", "Ge", "Si", "Si", "Si", "Si", "Si", "Ge", "Si", "Sn", "Si", "Si", "Si", "Ge", "Ge", "Si", "Sn", "Ge", "Si", "Ge", "Si", "Ge", "Ge", "Ge", "Ge", "Sn", "Ge", "Si", "Si", "Ge", "Ge", "Ge", "Ge", "Si", "Sn", "Ge", "Si", "Ge", "Ge", "Ge", "Ge", "Ge", "Ge", "Ge", "Ge", "Ge", "Ge", "Si", "Sn", "Ge", "Ge", "Ge", "Ge", "Ge", "Ge", "Ge", "Ge", "Ge", "Ge", "Ge", "Ge"], "positions_A": [[0.003, 7.863, 0.838], [2.018, 7.904, 2.11], [2.084, 1.963, 3.427], [0.038, 1.985, 4.945], [7.921, 7.804, 6.323], [2.002, 7.789, 7.575], [2.043, 1.994, 8.996], [7.841, 1.963, 10.652], [7.956, 4.057, 0.857], [1.951, 4.012, 2.241], [1.988, 5.985, 3.558], [7.911, 5.978, 4.877], [0.004, 4.129, 6.354], [1.99, 4.143, 7.634], [2.013, 5.97, 9.115], [0.038, 5.99, 10.56], [3.969, 7.914, 0.697], [5.925, 7.897, 2.088], [5.863, 1.968, 3.451], [3.935, 1.965, 4.879], [3.978, 7.911, 6.2], [5.93, 7.928, 7.651], [5.898, 1.956, 9.03], [4.082, 1.86, 10.549], [3.963, 3.999, 0.676], [5.997, 4.019, 2.199], [5.948, 5.978, 3.509], [3.993, 5.989, 4.836], [3.951, 4.017, 6.224], [5.938, 3.988, 7.714], [5.927, 5.988, 9.153], [3.933, 6.064, 10.463], [0.004, 7.827, 12.101], [2.025, 7.898, 13.369], [2.078, 1.956, 14.687], [0.016, 1.945, 16.186], [7.938, 4.086, 12.11], [1.936, 3.996, 13.491], [1.984, 5.971, 14.813], [7.955, 5.988, 16.199], [3.983, 7.861, 11.962], [5.932, 7.835, 13.36], [5.869, 1.949, 14.66], [3.957, 1.98, 16.098], [3.985, 4.028, 11.971], [6.016, 4.059, 13.499], [5.967, 5.981, 14.857], [3.965, 5.954, 16.117], [0.01, -0.117, 17.715], [2.071, -0.016, 19.019], [2.106, 1.994, 20.32], [0.047, 1.915, 21.768], [0.139, 7.86, 23.363], [2.027, 7.906, 24.824], [2.009, 1.937, 26.274], [0.025, 2.004, 27.663], [-0.004, 4.079, 17.648], [2.042, 3.982, 18.987], [2.053, 5.942, 20.457], [0.021, 6.014, 21.81], [7.935, 4.035, 23.441], [2.074, 3.997, 24.94], [2.002, 5.996, 26.257], [0.057, 5.94, 27.642], [3.959, -0.016, 17.469], [5.871, 7.906, 18.989], [5.826, 1.962, 20.379], [3.902, 1.975, 21.902], [3.846, 0.013, 23.324], [5.934, 7.944, 24.794], [5.935, 2.042, 26.387], [3.948, 1.975, 27.728], [3.977, 3.981, 17.485], [5.902, 4.005, 19.021], [5.887, 5.982, 20.496], [3.945, 5.966, 21.991], [3.95, 3.956, 23.4], [5.847, 3.966, 24.926], [5.948, 5.898, 26.369], [3.916, 5.972, 27.705], [0.014, 0.003, 28.993], [1.95, 0.022, 30.485], [2.038, 1.952, 31.886], [0.02, 1.969, 33.425], [0.048, 3.97, 29.067], [1.993, 3.952, 30.566], [1.948, 5.992, 31.937], [0.004, 5.987, 33.446], [3.961, 0.013, 29.106], [5.995, 7.93, 30.45], [5.909, 1.967, 31.857], [3.949, 1.861, 33.298], [3.933, 3.963, 29.093], [5.959, 3.988, 30.476], [5.999, 5.981, 31.923], [3.974, 6.083, 33.271]]}, "run_times": ["r²SCAN+rVV10 relaxation of a strained layer in VASP, 2 runs (32 atoms): 1,280 to 2,144 s each on 16 vCPUs (AMD EPYC).", "r²SCAN and HSE06 levels of a strained layer in VASP, 2 runs (32 atoms): 2,009 to 4,060 s each on 16 vCPUs (AMD EPYC).", "r²SCAN levels of a strained layer, without and with spin–orbit coupling, in VASP, 2 runs (32 atoms): 571 to 584 s each on 16 vCPUs (AMD EPYC).", "r²SCAN relaxation of the superlattice in VASP (96 atoms): 1,105 s on 60 vCPUs (AMD EPYC)."]}